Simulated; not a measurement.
{"formula": "La2Pt3", "space_group": "Fdd2", "property": "Bader charges", "method": {"name": "r²SCAN, with Bader's analysis of the density", "program": "our DFT code", "known_error": "In our tests on over 100 crystals, our DFT code's and VASP's mean charges of an element differed by 0.01 e in the median, and by about 0.3 e at most, in perchlorates, where our DFT code's match a calculation with all the electrons."}, "notes": ["A Bader charge is not an oxidation state: in a salt it's usually smaller, and in an alloy it also counts how the atoms share the space.", "Our own script averages the atoms' charges, and gives any maximum of the density on a bond between two like atoms of a non-metal or metalloid to those atoms.", "Electrons between the atoms, as in an electride, count as an atom's unless the density has a maximum there.", "The values leave out spin–orbit coupling."], "structure": {"cell": {"a": 9.715, "b": 15.923, "c": 5.792}, "sites": [["La", "16b", 0.0773, 0.2009, 0], ["Pt", "8a", 0, 0, 0.1636], ["Pt", "16b", 0.0655, 0.1228, 0.5063]], "relaxed_in": "r²SCAN", "starting_structure": "a calculated one from the Alexandria database"}, "values": {"mean_charges_e": {"La": 1.54, "Pt": -1.03}, "mean_basin_volumes_Å3": {"La": 20.5, "Pt": 23.7}}, "ground_state": {"method": "r²SCAN", "program": "our DFT code", "energy_above_hull_meV_per_atom": 47, "magnetic_order": "none"}, "notes_on_the_results": {"notes": ["The remaining notes are on the crystal's structure and ground state.", "Another structure of this formula, one from Alexandria in space group Immm, lies 11 meV per atom below the crystal."]}, "run_times": {"this_property": ["Our DFT code, r²SCAN single point with Bader charges (10 atoms, 448 k-points): 1.8 min on 4 vCPUs (Intel Xeon)."]}}